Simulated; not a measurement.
{"formula": "LiSr2InI6", "space_group": "R3", "property": "electric field gradients and quadrupole couplings", "method": {"name": "r²SCAN+rVV10", "program": "dft", "known_error": "In our tests on 74 crystals, 83 quadrupole couplings of various elements lay typically 10% from the measured ones, and within 25% four times in five, though small ones can be far off."}, "notes": ["The gradients are for atoms at rest. Vzz is the tensor's principal value of largest size. A coupling is the size of eQVzz/h, for the isotope's tabulated quadrupole moment Q (Stone, IAEA, INDC(NDS)-0833, 2021). A site's number counts its element's sites in the structure's order.", "Spin–orbit coupling is left out, which can move the gradients at and beside In and I. In our tests it moved some heavy elements' by next to nothing, and Bi's in Bi₂Se₃ by over half.", "The remaining notes are on the crystal's structure and ground state.", "The gap of a halide in r²SCAN+rVV10 is typically 25 to 35% too narrow, by our tests."], "values": {"sites": {"Li": {"Vzz_1e21_V_per_m2": 0.0}, "Sr1": {"Vzz_1e21_V_per_m2": -0.36, "asymmetry": 0.0, "isotope": "87Sr", "quadrupole_coupling_size_MHz": 2.65, "highest_NQR_line_MHz": 0.442}, "Sr2": {"Vzz_1e21_V_per_m2": 1.14, "asymmetry": 0.0, "isotope": "87Sr", "quadrupole_coupling_size_MHz": 8.39, "highest_NQR_line_MHz": 1.4}, "In": {"Vzz_1e21_V_per_m2": 0.36, "asymmetry": 0.0, "isotope": "115In", "quadrupole_coupling_size_MHz": 6.69, "highest_NQR_line_MHz": 1.11}, "I1": {"Vzz_1e21_V_per_m2": -11.4, "asymmetry": 0.23, "Vzz_axis": "at 85° to its shortest bond (to Li)", "isotope": "127I", "quadrupole_coupling_size_MHz": 189, "highest_NQR_line_MHz": 56.2}, "I2": {"Vzz_1e21_V_per_m2": -11.5, "asymmetry": 0.48, "Vzz_axis": "at 58° to its shortest bond (to Li)", "isotope": "127I", "quadrupole_coupling_size_MHz": 191, "highest_NQR_line_MHz": 54.9}}}, "structure": {"cell": {"a": 8.083, "c": 22.14}, "sites": [["Li", "3a", 0, 0, 0], ["Sr", "3a", 0, 0, 0.1877], ["Sr", "3a", 0, 0, 0.6772], ["In", "3a", 0, 0, 0.4923], ["I", "9b", 0.0241, 0.35, 0.5941], ["I", "9b", 0.0387, 0.6768, 0.7531]], "relaxed_in": "r²SCAN+rVV10", "starting_structure": "a calculated one from the Alexandria database"}, "ground_state": {"method": "r²SCAN+rVV10", "program": "dft", "energy_above_hull_meV_per_atom": 54, "magnetic_order": "none"}, "notes_on_the_results": {"notes": ["By Löwdin's projections, I1's p orbital along the axis of Vzz holds 1.85 electrons, and the two across it 1.78 each on average; I2's p orbital along the axis of Vzz holds 1.86 electrons, and the two across it 1.77 each on average. These counts move charge from anions to cations, so they compare only between sites with like neighbours, and to about 0.03 electron. In our tests an imbalance of under 0.2 electron followed the gradient poorly.", "At Li, Vzz is under 0.005 in size, and is counted as zero."]}, "run_times": {"this_property": ["r²SCAN+rVV10 single point with electric field gradients (10 atoms, 100 k-points): 48 s on 4 vCPUs (Intel Xeon).", "r²SCAN+rVV10 single point (10 atoms, 100 k-points): 2.3 min on 4 vCPUs (Intel Xeon).", "Together these used 12 vCPU-minutes."]}}